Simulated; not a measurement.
{"formula": "ZnAl2O4", "space_group": "Fd-3m", "property": "barrier to an ion's migration", "of": {"ion": "Zn", "charge": 2, "mechanism": "vacancy", "path": "the easiest"}, "method": {"name": "r²SCAN in a supercell, on paths from nudged elastic bands in the learned potential PET-MAD", "program": "The DFT code, with UPET 0.3.1 and ASE 3.30 for the paths", "known_error": "For doubly charged ions in crystals without moments we have compared only four barriers with measurements, which plain r²SCAN missed by 0.1 to 0.3 eV, three of them too low."}, "notes": ["The barrier is the least energy, above the lowest form of one isolated vacancy, at which the hops that were found join into an endless path. The energy to make the vacancy, its binding to other defects, and zero-point motion are left out.", "The supercell has 56 atoms and repeats every 8.1 Å, with the crystal's lattice held. The vacancy is made by removing Zn²⁺, against a uniform background charge, so no polaron goes with it.", "The potential's own values come from structures that the learned potential PET-MAD relaxed and DFT didn't. The potential was trained on r²SCAN, and has no notion of charge.", "Within one search, any second potential only recalculates the energies, with no atom moved, and its figures aren't given here.", "The search follows a limited number of forms and hops, and can miss a lower path.", "Fixed settings of the search for hops, unless a run says otherwise: BFGS relaxes the defect's forms to 0.015 eV/Å or for 150 steps, whichever comes first. A band starts with 5 to 9 images between its ends, and has springs of 1 eV/Å² and the improved tangent. FIRE moves it to 0.3 eV/Å or for 25 steps, and then, with its top image climbing and looser limits for the others, to 0.04 eV/Å or for 80 steps. A band that passes a resting place is split there. A top image that hasn't settled is then moved on its own, by BFGS. A hop is given up if its ends relax to other places, if over 0.12 eV/Å is left on its top image, or if an atom jumps over 2.2 Å between images. In a larger cell BFGS relaxes each form and saddle to 0.01 eV/Å or for 110 steps, with a saddle kept from moving along its band. Any band still running 120 minutes into the search is stopped, and so is any relaxation at 180 minutes.", "Fixed settings of DFT's correction of a hop: it takes up to 10 quasi-Newton steps, which start from the potential's force constants and move no atom over 0.2 Å. They end once the next is predicted to change the energy by under 0.02 eV, or 0.06 after the last that is allowed, and that change is added. A saddle whose first forces reach 0.15 eV/Å (rms) is also tested by a step off it, if any step is left.", "The remaining notes are on the crystal's structure and ground state.", "The gap in r²SCAN is typically 20 to 30% too narrow, by our tests."], "caution": "Some of these results are doubtful; see the notes after them.", "values": {"barrier_eV": 0.74, "path_crosses_the_crystal": "in all three directions", "hops_calculated_in_DFT": [{"between": "two Zn sites", "length_Å": 3.5, "direction": "along ⟨111⟩", "saddle_above_the_lowest_form_eV": 0.74}], "neighbours_of_the_moving_ion": {"at_the_limiting_saddle": "3 O at 1.92 Å", "nearest_other_atom_there": "O at 2.49 Å", "nearest_O_there_had_they_not_moved": "1.90 Å", "nearest_O_when_it_is_on_its_lattice_site": "4 at 1.95 Å"}, "by_the_learned_potential_alone": {"barrier_without_size_correction_eV": null, "energies_along_the_limiting_hop_without_size_correction_eV": [0.0, 0.3, 0.63, 0.75, 0.69, 0.78, 0.65, 0.31, 0.0], "limiting_hop_bows_by_Å": 0.0}}, "structure": {"origin_choice": 2, "cell": {"a": 8.079}, "sites": [["Zn", "8a", 0.125, 0.125, 0.125], ["Al", "16d", 0.5, 0.5, 0.5], ["O", "32e", 0.2641, 0.2641, 0.2641]], "relaxed_in": "r²SCAN", "starting_structure": "a measured one from the Crystallography Open Database"}, "ground_state": {"method": "r²SCAN", "program": "dft", "energy_above_hull_meV_per_atom": 0, "magnetic_order": "none"}, "notes_on_the_results": {"notes": ["The barrier isn't corrected for the strain between the defect and its periodic copies, which is often worth 0.1 eV. The potential's correction, from a cell of 224 atoms (14.0 Å), wasn't applied, since its energies, on structures that it relaxed and DFT didn't, shift there against each other by up to 0.15 eV, which is more than strain would explain, so the cell's size may matter more than usual. By a sum over point charges, the charge's interaction with its copies makes the barrier too high by about 0.9 eV divided by the static permittivity, which wasn't calculated.", "In the potential, and before any correction for the cell's size, the limiting hop has a resting place on the way, 0.09 eV below the saddle.", "On the potential's vacancy and saddle, r²SCAN found forces of 0.34 eV/Å (rms). Relaxing them in r²SCAN moved atoms by up to 0.06 Å. That took 2 steps for the vacancy and 2 steps for the saddle.", "The potential's own barrier has no value, since the top of a hop that may decide the barrier changes from 0.78 to 0.62 eV between supercells of 56 and 224 atoms. Taken as they stand, its energies give 0.78 eV in this supercell."]}, "run_times": {"this_property": ["The learned potential PET-MAD, relaxations and nudged elastic bands for a vacancy's hops (55 atoms, at least 1 path, minima and saddles relaxed again with 223 atoms): 79 s on 16 vCPUs (AMD EPYC).", "The learned potential PET-MAD, finite-difference Hessian to precondition DFT's steps, 2 runs (55 atoms): 30 to 31 s each on 4 vCPUs (Intel Xeon).", "r²SCAN single point, 7 runs (55 atoms, 1 k-point, charged cell): 5 to 7 s each on 4 vCPUs (AMD EPYC), summing to 42 s.", "Together these used 28 vCPU-minutes."]}}